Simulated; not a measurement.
{"formula": "Na2PbAt4", "space_group": "Cmmm", "property": "band gap", "method": {"name": "HSE06, without phonons or spin–orbit coupling, but for the values that name the coupling", "program": "dft", "known_error": "In our tests on ten halides of Tl or Pb, HSE06 without spin–orbit coupling missed the measured gap by 0.3 eV on average, either way."}, "notes": ["The change that spin–orbit coupling makes to the gap is from HSE06 made self-consistent with it.", "In our tests on five halides of Tl or Pb, HSE06's gap with the coupling was 0.4 to 1.0 eV narrower than the measured one.", "Coordinates of k are in the reciprocal axes of the conventional cell.", "The remaining notes are on the crystal's structure and ground state.", "Nearly all the compounds of At from which the hull is built are copies of like elements' compounds, so a missing competing phase is likelier than usual.", "Spin–orbit coupling, left out unless a result names it, is strong in At. In our r²SCAN tests it raised four astatides' formation energies by 0.2 eV per At atom, lowered KAtF₄'s by as much, and narrowed the astatides' gaps by up to 0.9 eV."], "values": {"band_gap_eV": 2.93, "gap_type": "indirect", "valence_top_at": "zone-boundary point k = (0, 0, 0.5)", "conduction_bottom_at": "zone-boundary point k = (0.5, 0.5, 0)", "least_direct_gap_eV": 3.1, "least_direct_gap_at": "zone-boundary point k = (0.5, 0.5, 0)", "band_gap_with_spin_orbit_eV": 2.01, "least_direct_gap_with_spin_orbit_eV": 2.05}, "structure": {"cell": {"a": 9.218, "b": 13.107, "c": 4.636}, "sites": [["Na", "4e", 0.25, 0.25, 0], ["Pb", "2c", 0.5, 0, 0.5], ["At", "4g", 0.2416, 0, 0], ["At", "4j", 0, 0.2467, 0.5]], "relaxed_in": "r²SCAN+rVV10", "starting_structure": "a guess, made by putting other elements into another crystal's structure, with its cell estimated from like compounds, by learned potentials and a fit to DFT's volumes"}, "ground_state": {"method": "r²SCAN+rVV10", "program": "dft", "energy_above_hull_meV_per_atom": 4, "band_gap_eV": 2.61, "band_gap_with_spin_orbit_eV": 1.78, "magnetic_order": "none"}, "run_times": {"this_property": ["HSE06 single point with band energies, 2 runs (7 atoms): 15 s (12 k-points, bands at 3 k-points) and 41 s (45 k-points, bands at 8 k-points) on 16 vCPUs (Intel Xeon).", "HSE06+SOC single point with band energies (7 atoms, 12 k-points, bands at 3 k-points): 2.9 min on 16 vCPUs (Intel Xeon).", "Together these used 62 vCPU-minutes."]}}